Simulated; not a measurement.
{"formula": "Ca2Fe5B4", "space_group": "Fmmm", "property": "magnetic ground state among collinear orders", "method": {"name": "r²SCAN", "program": "dft", "known_error": "On metals of V to Ni other than oxides and halides in our tests, it told rightly whether a magnet has a net moment or is an antiferromagnet in 82 of 96, made strong magnets' net moments 14% too large on average, and gave moments to 13 of 22 that have no magnetic order. Its competing phases and elements may have used any of our builds. Put on one zero, their energies agreed within 0.13 meV per atom in nine of ten, but about one magnetic run in fifty ended in another state."}, "notes": ["The moments are spins alone, and a site's is that within a sphere whose radius is about 0.4 of its atom's shortest bond.", "A label such as Fe1 counts that element's sites, in the structure's order.", "The polarisation is averaged over about 0.1 eV.", "Moments that are too large can reverse the polarisation's sign, as they do in iron.", "r²SCAN puts the magnetic metals Cr, Fe and Co too low in energy beside many of their compounds, so one that has been made can seem unstable, most of all where that element is among its competing phases.", "In our tests r²SCAN made most magnetic metals' net moments too large, a few by over half. A weak moment can be several times too large, and even a large one may not be real."], "caution": "Some of these results are doubtful; see the notes after them.", "structure": {"cell": {"a": 5.173, "b": 9.545, "c": 10.738}, "sites": [["Ca", "8i", 0, 0, 0.3485], ["Fe", "4a", 0, 0, 0], ["Fe", "8e", 0.25, 0.25, 0], ["Fe", "8f", 0.25, 0.25, 0.25], ["B", "16m", 0, 0.1651, 0.1327]], "relaxed_in": "r²SCAN", "starting_structure": "a calculated one from the Open Quantum Materials Database"}, "values": {"magnetic_order": "ferrimagnetic", "kind_of_order_is_decided_in_this_method": false, "net_moment_μB_per_formula_unit": 4.1, "magnetisation_T": 0.36, "site_moments_μB": {"Fe1": 2.28, "Fe2": 2.03, "Fe3": -1.0}, "spin_polarisation_at_fermi_level_percent": 58, "list_of_orders": [{"order": "spins opposed in none of the Fe2–Fe2 pairs at 2.54 Å, half of the Fe2–Fe3 pairs at 2.67 Å and none of the Fe1–Fe2 pairs at 2.73 Å", "energy_meV_per_magnetic_atom": -2.1}, {"order": "parallel spins", "energy_meV_per_magnetic_atom": 0}, {"order": "the ground state's order (spins opposed in none of the Fe2–Fe2 pairs at 2.54 Å, all of the Fe2–Fe3 pairs at 2.67 Å and none of the Fe1–Fe2 pairs at 2.73 Å)", "energy_meV_per_magnetic_atom": 3.3}, {"order": "spins opposed in all of the Fe2–Fe2 pairs at 2.54 Å, half of the Fe2–Fe3 pairs at 2.67 Å and half of the Fe1–Fe2 pairs at 2.73 Å", "energy_meV_per_magnetic_atom": 59}]}, "ground_state": {"method": "r²SCAN", "program": "dft", "energy_above_hull_meV_per_atom": 109}, "notes_on_the_results": {"notes": ["By their coarse meshes of k-points, the list's energies can be several meV off.", "The magnetic order is undecided, since the lowest states are too close to rank with confidence. One of them has opposed spins and no net moment, and the values are for another. Spins are parallel out to 2.59 Å, and opposed in all of the Fe2–Fe3 pairs at 2.68 Å and in none of the Fe1–Fe2 pairs at 2.71 Å.", "This is the lowest state found from 23 collinear starts. The list's distances and energies, per Fe, are from rougher runs with fewer k-points, on the structure relaxed from parallel spins. With the two compared states relaxed and with the full k-points, this state lies 5.6 meV per Fe below parallel spins. The order that is lowest in the list ends 2.2 meV per Fe above this one. The list leaves out further states, from +22 up."]}}